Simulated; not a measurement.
{"formula": "PdCu", "space_group": "R-3m", "property": "orbital make-up of the electronic states", "method": {"name": "r²SCAN, with Löwdin's projections of the states", "program": "our DFT code", "known_error": "In our tests on 61 crystals, our DFT code and VASP agreed within 0.05 eV on a centre and 1 point on a share nine times in ten, but another choice of orbitals often changes a share by 10 to 60% of itself, and typically moves a centre by 0.1 eV, or by 0.3 for an early metal's d and 0.7 for a metal's p."}, "notes": ["Our DFT code projects the states on free atoms' orbitals, made orthogonal by Löwdin's method, and our own script averages over energy, so counts and shares are approximate.", "A shell's centre is the mean energy of the middle 80% of its filled states, over all its element's atoms, and its marks are the means around their 10% and 90% points. Its count includes its share of the bonds, so a formally empty shell has one too.", "Energies are from the Fermi level, and states are counted down to −12 eV. A shell may have gaps between its marks, so its centre is a mean and needn't be a level. Weight in a distant band can pull a mark far out, and the centre too.", "Densities of states are of both spins, and are converged to about 5%, except beside narrow peaks and in dips. Those at the Fermi level are averaged over about 0.1 eV, so beside a steep edge they take in its tail.", "The rest of the states lies in shells that aren't named, such as most elements' outer s, or in no orbital, as between the atoms. Most metals' empty p shells aren't projected on, so their neighbours' counts and shares take in part of that weight."], "structure": {"cell": {"a": 2.706, "c": 12.644}, "sites": [["Pd", "3a", 0, 0, 0], ["Cu", "3b", 0, 0, 0.5]], "relaxed_in": "r²SCAN", "starting_structure": "a calculated one from the Alexandria database"}, "values": {"filled_shells": {"Pd 4d": {"electrons_per_atom": 9.4, "centre_eV": -2.8, "lower_mark_eV": -4.9, "upper_mark_eV": -0.7}, "Cu 3d": {"electrons_per_atom": 9.8, "centre_eV": -2.21, "lower_mark_eV": -3.8, "upper_mark_eV": -1.0}}, "states_at_the_fermi_level_per_eV_per_atom": 0.45, "mean_states_per_eV_per_atom_in_ranges_from_the_fermi_level": {"−1.5 to 0 eV": 1.71, "−0.3 to 0 eV": 0.52, "0 to 0.3 eV": 0.34, "0 to 1.5 eV": 0.3}, "shares_at_the_fermi_level_percent": {"Pd 4d": 68, "Cu 3d": 11, "the rest": 21}, "states_at_the_fermi_level_per_eV_per_atom_of_its_element": {"Pd 4d": 0.61, "Cu 3d": 0.099}}, "ground_state": {"method": "r²SCAN", "program": "our DFT code", "energy_above_hull_meV_per_atom": 38, "magnetic_order": "none"}, "notes_on_the_results": {"notes": ["Within 1.5 eV of the Fermi level the density of states, per eV and atom and averaged over about 0.1 eV, is highest (2.62) at the lower end of that range. Within 1.5 eV of the Fermi level it is lowest (0.29) at the upper end of that range.", "The remaining notes are on the crystal's structure and ground state.", "The crystal lies 38 meV per atom above another structure of this formula, a measured one (COD 9008813) in space group Pm-3m."]}, "run_times": {"this_property": ["Our DFT code, r²SCAN single point with density of states (2 atoms, 15×15×15 k-mesh, 28×28×28 k-mesh for the density of states): 43 s on 4 vCPUs (Intel Xeon)."]}}